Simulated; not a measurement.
{"material": "amorphous SiO₂/largely crystalline HfO₂ with an oxide layer of 75% Zr and 25% Pb", "family": "dipole layers between amorphous silica and largely crystalline hafnia", "design": {"dopant": "Zr", "codopant": "Pb", "share": 25}, "added_cations_1e14_per_cm2": {"Pb": 1.81, "Zr": 5.44}, "method": "Learned potentials made this structure. NEP89 quenched the two films, and PET-MAD relaxed them, and then, with every mass set to 25 u, melted the middle of the stack at 5000 K, held it at 3200 K for 4.5 ps, cooled it to 1400 K in 9 ps and then to 100 K, and relaxed it. r²SCAN at 500 eV (PAW, Γ point, dipole correction) then relaxed it for up to 12 steps, towards 0.12 eV/Å. Atoms tagged 0 stayed where the potentials put them, and those tagged 2 moved as one body. The undoped stacks' and crystalline oxides' values were calculated beforehand in the DFT code, with the same PAW files. A threshold shift is the vacuum step of a blank, which is the same stack with a layer of HfO₂, less this stack's.", "check_against_measurements": "This method missed its check: for six elements, differences between mean shifts were 0.32 V off, where 0.25 was allowed and predicting no change gives 0.44. That supports a large change's direction, and not its size. The other quantities are unchecked. No measured shift was compared for Pb. No measured shift was compared for Zr.", "limits": "There is no silicon channel, gate metal or fixed charge, and the layer was put at the interface by hand. The potentials have no explicit long-range electrostatics. PET-MAD's energies favour large dipoles more than r²SCAN's do, so it probably exaggerates differences between layers. The slab's free faces can set its gap. The melt's height is fixed by an assumed volume for each oxide, which the added thickness mostly repeats.", "note": "This is one small glass. Its step scatters from glass to glass by 0.6 to 1.2 V, depending on the layer, so only the mean of many is a prediction. A state's shares are as the DFT code divides it among the atoms, and another division would give other shares.", "zero_of_the_shifts": "The blank only adds HfO₂ to HfO₂, which should shift nothing, yet its vacuum step lies 0.26 ± 0.05 V from that of the stack with no layer, for an unknown cause. So the zero of these shifts is unsure by about that much, and those from the blank were mostly more negative than the measured ones. This layer's mean shift is negative from the blank and positive from the stack with no layer, so the calculation doesn't show which way it moves a threshold.", "threshold_shift_of_all_cells_V": {"mean": -0.246, "standard_error": 0.059, "cells": 128, "mean_from_the_stack_with_no_layer": 0.019}, "r2SCAN": {"vacuum_step_hafnia_less_silica_eV": -1.738, "slab_gap_eV": 4.012, "highest_filled_state_shares": {"O": 0.94, "Si": 0.0, "Hf": 0.03, "Pb": 0.01, "Zr": 0.02}, "lowest_empty_state_shares": {"O": 0.4, "Si": 0.01, "Hf": 0.09, "Pb": 0.34, "Zr": 0.15}, "threshold_shift_V": 0.12, "largest_force_left_eV_per_angstrom": 0.087, "dopants": {"Pb": {"effective_coordination_number": 4.06, "oxygen_bond_angstrom": 2.441, "share_of_its_oxygens_on_Si": 0.22, "share_of_its_oxygens_on_Hf": 0.89}, "Zr": {"effective_coordination_number": 5.12, "oxygen_bond_angstrom": 2.079, "share_of_its_oxygens_on_Si": 0.28, "share_of_its_oxygens_on_Hf": 0.64}}, "Si_O_Si_bridges": 44, "oxygens_on_one_Si": 8, "O_O_bonds": 0}, "structure_from_the_learned_potentials": {"cell_angstrom": [10.5, 10.5, 29.0], "elements": "O O O O Si O Si O O O O O Si O O Si Si Si O Si Si O O O Si O Si O O Si O O O Si O O O O O Si Si O O Si O O O O O Si Si O O O O O O Si Si O Si O O O Si Si O O Si O O Si O O Hf Hf O O O O O O O O O Hf Hf O Hf O Hf Hf Hf Hf O O Hf O Hf O O O O O O O O Hf Hf O Hf Hf Hf O O O Hf O O O O O O Hf O Hf O O O O O O Hf Hf O O O Hf O O O O Hf Hf O Pb O O O O Zr O O O O Zr Zr Pb O O Zr Zr O Zr O O", "tags": "1011000011011110101110010000111011011111000100010111010000001110010100101121121211222112121112222122121112122222112222212112111112122121111222121111111111111111111111", "positions_angstrom": [[3.976, 7.619, 10.6], [8.443, 6.073, 7.746], [5.819, 4.812, 11.845], [5.217, 9.739, 11.77], [9.724, 2.888, 8.228], [2.887, 0.908, 7.932], [4.263, 3.494, 6.9], [10.034, 6.24, 5.736], [0.747, 8.858, 10.132], [0.966, 6.88, 12.189], [4.219, 4.968, 6.233], [9.881, 6.722, 10.142], [3.445, 1.86, 9.216], [5.503, 5.795, 9.482], [1.054, 4.258, 11.786], [7.697, 0.242, 5.758], [9.372, 10.135, 12.92], [8.454, 5.959, 6.113], [6.953, 1.305, 11.062], [2.553, 3.92, 11.255], [6.463, 5.799, 10.776], [3.634, 6.554, 8.095], [2.22, 6.694, 5.931], [9.49, 0.758, 11.742], [1.938, 1.7, 6.846], [7.77, 4.581, 5.523], [6.352, 8.117, 6.017], [4.83, 7.526, 5.873], [7.867, 5.278, 10.201], [5.83, 0.236, 10.63], [8.396, 3.166, 11.956], [3.028, 2.708, 6.144], [8.912, 8.889, 8.945], [9.079, 5.65, 9.207], [8.655, 2.882, 7.04], [9.09, 2.064, 9.523], [6.428, 7.307, 11.46], [3.454, 3.792, 12.623], [2.516, 2.492, 10.423], [8.499, 1.839, 11.04], [7.491, 9.409, 8.4], [9.236, 10.458, 5.314], [0.541, 7.594, 7.831], [0.046, 7.787, 11.191], [6.641, 9.567, 5.285], [3.904, 3.24, 8.492], [10.012, 4.357, 8.862], [6.548, 9.738, 9.622], [6.643, 8.289, 7.6], [3.978, 6.291, 9.636], [8.481, 4.077, 13.284], [4.458, 7.682, 13.253], [7.672, 0.173, 7.392], [9.669, 8.697, 12.209], [0.144, 10.117, 7.599], [0.609, 8.67, 5.43], [5.844, 3.1, 6.729], [0.024, 8.908, 8.679], [0.727, 7.261, 6.231], [7.322, 1.73, 5.205], [0.531, 5.418, 12.804], [0.371, 10.066, 17.863], [3.03, 5.173, 10.334], [1.306, 0.767, 5.674], [0.179, 10.134, 5.968], [5.018, 8.104, 11.788], [0.671, 2.4, 7.647], [7.155, 4.738, 14.021], [3.73, 6.478, 6.497], [7.495, 7.1, 5.471], [4.606, 1.019, 9.932], [7.357, 3.101, 6.112], [5.154, 5.142, 20.235], [2.816, 10.261, 18.108], [7.547, 6.955, 23.367], [1.323, 3.592, 19.667], [1.255, 2.252, 14.94], [8.695, 1.705, 23.794], [2.158, 4.305, 16.828], [9.021, 3.456, 21.982], [5.489, 8.722, 19.996], [10.422, 8.748, 20.093], [3.444, 5.201, 23.792], [1.047, 3.452, 21.789], [1.008, 8.704, 23.747], [1.405, 10.309, 19.584], [9.092, 1.802, 18.544], [8.696, 8.703, 23.795], [6.278, 3.504, 19.595], [6.295, 3.457, 21.782], [4.124, 8.681, 18.161], [3.948, 1.558, 18.064], [1.309, 6.894, 19.666], [7.547, 3.455, 23.368], [3.45, 8.708, 23.791], [6.254, 8.706, 23.736], [4.886, 8.707, 22.261], [8.978, 3.161, 14.549], [10.138, 8.705, 22.272], [3.449, 1.705, 23.79], [10.464, 6.902, 18.149], [3.766, 3.455, 21.974], [10.401, 3.539, 18.232], [4.783, 3.447, 18.099], [4.974, 8.597, 16.177], [3.771, 6.956, 21.982], [7.799, 3.438, 18.02], [4.886, 1.707, 22.261], [7.55, 10.454, 23.368], [1.005, 1.706, 23.749], [10.138, 1.706, 22.274], [2.3, 3.454, 23.371], [6.476, 0.154, 19.722], [10.418, 1.584, 20.061], [9.019, 6.958, 21.976], [6.25, 5.206, 23.739], [2.3, 6.955, 23.372], [6.297, 6.954, 21.78], [1.049, 6.958, 21.788], [2.215, 9.472, 15.06], [3.77, 10.458, 21.974], [4.941, 6.788, 18.313], [1.027, 5.182, 14.323], [2.304, 10.455, 23.373], [9.802, 1.429, 16.623], [6.33, 6.732, 19.707], [7.076, 1.678, 16.13], [2.36, 1.888, 19.337], [8.251, 10.293, 18.812], [1.002, 5.209, 23.74], [5.079, 1.701, 20.102], [8.692, 5.208, 23.791], [4.883, 5.205, 22.263], [7.294, 3.678, 15.93], [6.254, 1.708, 23.735], [2.558, 8.475, 19.728], [10.398, 5.232, 20.162], [9.089, 5.269, 18.411], [7.621, 5.134, 19.82], [9.022, 10.455, 21.982], [1.048, 10.454, 21.792], [6.297, 10.454, 21.782], [9.35, 8.691, 18.163], [10.134, 5.208, 22.267], [5.203, 3.175, 14.762], [3.634, 1.714, 14.06], [7.853, 7.212, 18.343], [3.162, 1.409, 16.269], [2.412, 5.241, 19.365], [9.073, 4.962, 16.402], [1.23, 0.469, 15.924], [7.896, 10.214, 13.597], [6.079, 5.192, 16.537], [7.571, 1.894, 19.926], [9.409, 5.345, 12.878], [0.5, 3.905, 15.774], [3.461, 7.912, 15.117], [6.976, 7.243, 15.788], [2.883, 7.305, 17.06], [10.256, 0.01, 14.277], [4.988, 4.759, 13.661], [8.396, 0.407, 15.433], [5.328, 0.026, 18.096], [3.91, 5.305, 17.138], [8.572, 9.125, 16.364], [3.939, 5.84, 15.121]]}, "structure_after_r2SCAN": {"cell_angstrom": [10.5, 10.5, 29.0], "elements": "O O O O Si O Si O O O O O Si O O Si Si Si O Si Si O O O Si O Si O O Si O O O Si O O O O O Si Si O O Si O O O O O Si Si O O O O O O Si Si O Si O O O Si Si O O Si O O Si O O Hf Hf O O O O O O O O O Hf Hf O Hf O Hf Hf Hf Hf O O Hf O Hf O O O O O O O O Hf Hf O Hf Hf Hf O O O Hf O O O O O O Hf O Hf O O O O O O Hf Hf O O O Hf O O O O Hf Hf O Pb O O O O Zr O O O O Zr Zr Pb O O Zr Zr O Zr O O", "tags": "1011000011011110101110010000111011011111000100010111010000001110010100101121121211222112121112222122121112122222112222212112111112122121111222121111111111111111111111", "positions_angstrom": [[3.988, 7.606, 10.545], [8.443, 6.073, 7.746], [5.819, 4.882, 11.82], [5.18, 9.721, 11.758], [9.724, 2.888, 8.228], [2.887, 0.908, 7.932], [4.263, 3.494, 6.9], [10.034, 6.24, 5.736], [0.798, 8.838, 10.107], [1.109, 6.834, 12.12], [4.219, 4.968, 6.233], [10.0, 6.655, 10.072], [3.475, 1.836, 9.192], [5.568, 5.816, 9.438], [1.255, 4.192, 11.828], [7.697, 0.242, 5.758], [9.385, 9.98, 12.668], [8.454, 5.959, 6.113], [6.939, 1.301, 11.075], [2.725, 3.831, 11.266], [6.496, 5.844, 10.756], [3.634, 6.554, 8.095], [2.22, 6.694, 5.931], [9.477, 0.587, 11.494], [1.938, 1.7, 6.846], [7.77, 4.581, 5.523], [6.352, 8.117, 6.017], [4.83, 7.526, 5.873], [7.917, 5.338, 10.233], [5.836, 0.209, 10.625], [8.582, 3.13, 11.707], [3.028, 2.708, 6.144], [8.913, 8.869, 8.942], [9.096, 5.647, 9.188], [8.655, 2.882, 7.04], [9.059, 1.971, 9.401], [6.452, 7.357, 11.414], [3.665, 3.589, 12.585], [2.576, 2.423, 10.424], [8.51, 1.744, 10.906], [7.491, 9.409, 8.4], [9.236, 10.458, 5.314], [0.541, 7.594, 7.831], [0.154, 7.692, 11.115], [6.641, 9.567, 5.285], [3.904, 3.24, 8.492], [10.012, 4.357, 8.862], [6.588, 9.711, 9.655], [6.643, 8.289, 7.6], [4.027, 6.259, 9.613], [8.677, 3.915, 13.099], [4.433, 7.561, 13.167], [7.672, 0.173, 7.392], [9.65, 8.501, 12.08], [0.144, 10.117, 7.599], [0.609, 8.67, 5.43], [5.844, 3.1, 6.729], [0.024, 8.908, 8.679], [0.727, 7.261, 6.231], [7.322, 1.73, 5.205], [0.747, 5.382, 12.794], [0.802, 9.831, 17.397], [3.163, 5.101, 10.351], [1.306, 0.767, 5.674], [0.179, 10.134, 5.968], [5.01, 8.074, 11.741], [0.671, 2.4, 7.647], [7.373, 4.6, 13.81], [3.73, 6.478, 6.497], [7.495, 7.1, 5.471], [4.65, 0.989, 9.875], [7.357, 3.101, 6.112], [5.603, 4.873, 19.725], [3.267, 9.99, 17.789], [8.051, 6.665, 22.894], [1.833, 3.391, 19.035], [1.421, 2.159, 14.636], [9.199, 1.416, 23.322], [2.429, 3.876, 16.866], [9.525, 3.167, 21.509], [5.938, 8.426, 19.59], [10.887, 8.46, 19.595], [3.948, 4.912, 23.32], [1.551, 3.163, 21.316], [1.512, 8.415, 23.275], [1.824, 10.092, 19.166], [9.474, 1.534, 18.19], [9.2, 8.414, 23.322], [6.69, 3.196, 19.175], [6.8, 3.168, 21.309], [4.502, 8.408, 17.906], [4.344, 1.222, 17.547], [1.841, 6.687, 19.078], [8.051, 3.166, 22.896], [3.954, 8.419, 23.318], [6.758, 8.417, 23.263], [5.39, 8.418, 21.789], [9.02, 2.81, 14.264], [10.642, 8.416, 21.8], [3.954, 1.416, 23.318], [10.869, 6.627, 17.633], [4.27, 3.166, 21.501], [10.702, 3.241, 17.804], [5.161, 3.137, 17.681], [4.961, 8.309, 15.846], [4.275, 6.666, 21.509], [8.12, 3.192, 17.643], [5.39, 1.418, 21.788], [8.054, 10.164, 22.895], [1.51, 1.417, 23.277], [10.642, 1.417, 21.801], [2.804, 3.164, 22.899], [6.905, -0.148, 19.258], [10.871, 1.267, 19.605], [9.523, 6.669, 21.504], [6.754, 4.916, 23.266], [2.804, 6.666, 22.9], [6.801, 6.664, 21.307], [1.553, 6.668, 21.315], [2.166, 9.076, 14.83], [4.274, 10.168, 21.502], [5.512, 6.566, 17.781], [1.313, 5.23, 14.303], [2.809, 10.165, 22.9], [10.01, 1.132, 16.261], [6.813, 6.454, 19.276], [7.232, 1.355, 16.026], [2.807, 1.636, 18.874], [8.685, 9.994, 18.403], [1.506, 4.92, 23.267], [5.525, 1.399, 19.623], [9.196, 4.918, 23.318], [5.388, 4.915, 21.791], [7.502, 3.328, 15.642], [6.758, 1.418, 23.262], [3.018, 8.278, 19.471], [10.934, 4.983, 19.64], [9.499, 5.047, 18.036], [8.077, 4.85, 19.452], [9.527, 10.166, 21.509], [1.552, 10.165, 21.32], [6.802, 10.165, 21.309], [9.814, 8.422, 17.693], [10.638, 4.919, 21.794], [5.584, 2.752, 14.425], [3.978, 1.402, 13.645], [8.315, 6.943, 17.971], [3.382, 1.075, 15.824], [3.006, 5.024, 19.039], [9.377, 4.687, 16.049], [1.352, 0.267, 15.46], [7.928, 10.057, 13.382], [6.194, 4.864, 16.004], [7.996, 1.594, 19.54], [9.646, 5.19, 12.884], [0.802, 3.733, 15.594], [3.409, 7.546, 14.949], [7.09, 7.03, 15.549], [3.055, 6.971, 17.14], [10.347, -0.127, 13.943], [5.236, 4.527, 13.678], [8.525, 0.141, 15.202], [5.74, -0.326, 17.654], [4.243, 4.994, 17.044], [8.855, 8.816, 15.974], [3.965, 5.501, 15.042]]}, "run_times": ["melt and quench of 2 cells with the learned potential PET-MAD, 64 runs (166 atoms): 2,293 to 5,320 s each on 4 vCPUs (AMD EPYC, Intel Xeon).", "r²SCAN relaxation, 128 runs (166 atoms): 128 to 1,080 s each on 16 vCPUs (AMD EPYC, Intel Xeon).", "HSE06 single point, 4 runs (166 atoms): 468 to 737 s each on 16 vCPUs (AMD EPYC, Intel Xeon)."]}